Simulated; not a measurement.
{"formula": "CrP", "space_group": "Pnma", "property": "magnetic ground state among collinear orders", "method": {"name": "r²SCAN", "program": "dft", "known_error": "On metals of V to Ni other than oxides and halides in our tests, it told rightly whether a magnet has a net moment or is an antiferromagnet in 82 of 96, made strong magnets' net moments 14% too large on average, and gave moments to 13 of 22 that have no magnetic order."}, "notes": ["The moments are spins alone, and a site's is that within a sphere whose radius is about 0.4 of its atom's shortest bond.", "r²SCAN can give a metal moments that are too large, or that the real one lacks, and can choose the wrong order."], "caution": "Some of these results are doubtful; see the notes after them.", "values": {"magnetic_order": "antiferromagnetic", "kind_of_order_is_decided_in_this_method": true, "net_moment_μB_per_formula_unit": 0.0, "site_moments_μB": {"Cr": [2.32, -2.32]}, "list_of_orders": [{"order": "spins opposed in half of the Cr–Cr pairs at 2.77 Å, all at 3.15 Å and all at 5.50 Å", "energy_meV_per_magnetic_atom": -51}, {"order": "spins opposed in half of the Cr–Cr pairs at 2.77 Å, all at 3.15 Å and none at 5.50 Å", "energy_meV_per_magnetic_atom": -45}, {"order": "the ground state's order (spins opposed in all of the Cr–Cr pairs at 2.77 Å, all at 3.15 Å and none at 5.50 Å)", "energy_meV_per_magnetic_atom": -36}, {"order": "parallel spins", "energy_meV_per_magnetic_atom": 0}]}, "structure": {"cell": {"a": 5.367, "b": 3.481, "c": 5.963}, "sites": [["Cr", "4c", 0.0123, 0.25, 0.2078], ["P", "4c", 0.1995, 0.25, 0.5785]], "relaxed_in": "r²SCAN", "starting_structure": "a calculated one from the Materials Project"}, "ground_state": {"method": "r²SCAN", "program": "dft", "energy_above_hull_meV_per_atom": 0}, "notes_on_the_results": {"notes": ["By their coarse meshes of k-points, the list's energies can be several meV off.", "Learned potentials relaxed some other structures of this formula and put them higher, and DFT didn't calculate them, so one may still be lower.", "Spins are opposed in all of the Cr–Cr pairs at 2.73 Å and in all at 3.03 Å. The spins form alternating (101) layers, 1.7 to 2.3 Å apart.", "This is the lowest state found from 20 collinear starts. The list's distances and energies, per Cr, are from rougher runs with fewer k-points, on the structure relaxed from parallel spins. With the two compared states relaxed and with the full k-points, this state lies 70 meV per Cr below parallel spins. The order that is lowest in the list ends 3.1 meV per Cr above this one. The list leaves out further states, from +20 up.", "By our own fit to the orders' energies, the couplings compete. So a non-collinear order, which this search leaves out, may be lower."]}}